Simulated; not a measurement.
{"formula": "Ag2CuCoF6", "space_group": "P2_1/c", "property": "orbital make-up of the electronic states", "method": {"name": "r²SCAN+U (U = 2.3 eV on Co), with Löwdin's projections of the states", "program": "our DFT code", "known_error": "In our tests on eleven compounds of Cr to Ni, VASP's U, which acts on other orbitals than our DFT code's, gave the d states 1 to 9 points more of the valence edge, in one made the lowest empty state another band's, and moved the d states' centre up by up to 0.4 eV and the anion's p down by up to 0.6 in the five where those were compared, while another choice of orbitals often changes a share by 10 to 60% of itself."}, "notes": ["Our DFT code projects the states on free atoms' orbitals, made orthogonal by Löwdin's method, and our own script averages over energy, so counts and shares are approximate.", "A shell's centre is the mean energy of the middle 80% of its filled states, over all its element's atoms, and its marks are the means around their 10% and 90% points. Its count includes its share of the bonds, so a formally empty shell has one too.", "What a shell has below the lowest energy that is counted, as in the 2s bands of N, O and F, is left out, so its count can be short.", "Energies are from the valence-band top, and states are counted down to −12 eV. A shell may have gaps between its marks, so its centre is a mean and needn't be a level. Weight in a distant band can pull a mark far out, and the centre too.", "The U lowers the filled states of the shell that it acts on and raises the empty ones, so these figures depend on its size.", "The shares of the highest filled and the lowest empty state are means over any states that are degenerate with them. Those within 0.3 eV can differ, since a flatter band nearby can outweigh that state.", "The rest of the states lies in shells that aren't named, such as most elements' outer s, or in no orbital, as between the atoms. Most metals' empty p shells aren't projected on, so their neighbours' counts and shares take in part of that weight.", "The remaining notes are on the crystal's structure and ground state.", "r²SCAN+U can choose the wrong magnetic order, or give one to a crystal that really has none."], "caution": "The crystal's structure or ground state is in some doubt; see the notes after the results.", "values": {"filled_shells": {"Ag 4d": {"electrons_per_atom": 10.0, "centre_eV": -1.41, "lower_mark_eV": -3.0, "upper_mark_eV": -1.0}, "Cu 3d": {"electrons_per_atom": 9.1, "centre_eV": -2.46, "lower_mark_eV": -5.7, "upper_mark_eV": -0.9}, "Co 3d": {"electrons_per_atom": 7.1, "centre_eV": -2.92, "lower_mark_eV": -6.2, "upper_mark_eV": -0.8}, "F 2p": {"electrons_per_atom": 5.7, "centre_eV": -4.78, "lower_mark_eV": -6.4, "upper_mark_eV": -2.2}}, "shares_within_0.3_eV_of_the_valence_band_top_percent": {"Cu 3d": 62, "F 2p": 28, "Co 3d": 7, "Ag 4d": 1, "the rest": 1}, "shares_within_0.3_eV_of_the_conduction_band_bottom_percent": {"Cu 3d": 76, "F 2p": 18, "Co 3d": 1, "Ag 4d": 1, "the rest": 5}, "shares_of_the_highest_filled_state_percent": {"Cu 3d": 56, "F 2p": 32, "Co 3d": 10, "Ag 4d": 1, "the rest": 1}, "shares_of_the_lowest_empty_state_percent": {"Cu 3d": 78, "F 2p": 13, "Co 3d": 1, "Ag 4d": 1, "the rest": 8}, "other_spins_edge_below_the_valence_band_top_eV": 0.68, "other_spins_edge_above_the_conduction_band_bottom_eV": 0.96, "top_and_bottom_have_opposite_spins": false}, "structure": {"cell": {"a": 5.668, "b": 5.71, "c": 9.491, "beta": 126.08}, "sites": [["Ag", "4e", 0.2599, 0.036, 0.7512], ["Cu", "2a", 0, 0, 0], ["Co", "2d", 0.5, 0, 0.5], ["F", "4e", 0.1586, 0.0169, 0.2391], ["F", "4e", 0.2661, 0.7063, 0.0463], ["F", "4e", 0.3253, 0.2158, 0.0374]], "relaxed_in": "r²SCAN+U (U = 2.3 eV on Co)", "starting_structure": "a calculated one from the Alexandria database"}, "ground_state": {"method": "r²SCAN+U", "program": "our DFT code", "energy_above_hull_meV_per_atom": 15, "magnetic_order": "ferrimagnetic"}, "notes_on_the_results": {"notes": ["The remaining notes are on the crystal's structure and ground state.", "The electrons with a U may settle in several states, and this is the lowest that a search found in this cell.", "The crystal has moments on Cu, which has no U, and in our tests on such compounds the gap in r²SCAN+U was typically a third of HSE06's."]}, "run_times": {"this_property": ["Our DFT code, r²SCAN+U single point with density of states (20 atoms, 100 k-points, 800-point k-mesh for the density of states, spin-polarised): 66 s on 16 vCPUs (AMD EPYC)."]}}